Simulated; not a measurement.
{"series": "Guests making the same hops into vacancies of amorphous Ru₄₆W₂₈N₂₆, in which only the guest changes", "guest": "V", "host": "amorphous Ru₄₆W₂₈N₂₆", "what": "One V atom on a site of Ru or W, hopping into a vacancy of that site's element beside it. A real glass needn't diffuse by vacancies, which can close up, above all when it's warm.", "method": "Plane-wave PAW DFT in our DFT code, in neutral cells at the host's own lattice, with a Gaussian smearing of 0.1 eV and no vibrational terms. r²SCAN relaxed the atoms to about 0.025 eV/Å, and ran climbing-image elastic bands to 0.06, at the one k-point (¼, ¼, ¼) and without the program's default test that a top has only one unstable direction. Its energies are single points with a search for lower electronic states, on a shifted 2×2×2 mesh, with a smooth cutoff centred on 510 eV, and are extrapolated to no smearing. PBEsol and RPBE have the same structures, scaled to the host's volume in that functional, with no relaxation or search of their own, so a very low barrier can come out negative. They start from r²SCAN's state, or for a foreign guest from V to Ni afresh, with a moment on it.", "search": "The learned potential PET-MAD-S 1.6 tried 24 random vacancies, each with up to three of its nearest like atoms. 22 stayed open at both ends of a hop with a barrier, and each took its easiest such hop. r²SCAN ran 12 of them for the host's own atom, and these are among those that it confirmed. So they aren't a fair sample of all its sites, and probably favour that atom over a guest. A guest starts from that atom's band. The potential also relaxed three bowed paths for it, and r²SCAN ran the lowest that went another way, if that was about as low. Other neighbours' hops, and the vacancy's way back round the guest, weren't tried.", "definitions": "The substitution energy is that of exchanging a host atom for the guest, with both elements as reservoirs. It and the binding count from any lower state to which the host relaxed once its atom was put back (host_settled_by_eV). A vacancy's formation energy is against its own element too. The binding is positive where the guest makes the vacancy cheaper to form. The barrier is the path's top over its start. The activation over the host's own atom is the guest's barrier, less that atom's on the same hop and less the binding. An element's reference is its crystal, relaxed in each functional: body-centred cubic V; hexagonal close-packed Ru; body-centred cubic W. A rate is (kT/h) exp(−barrier/kT), with that prefactor assumed, for a guest that is already at the start. It ignores the hop back, and so is no rate of diffusion. Neighbours lie within 0.45 Å of the sum of the two covalent radii. Charges and volumes are Bader's, and are null where the program warned of unstable basins at or beside the guest, and for Be, whose charges proved erratic. Moments are Hirshfeld's, and in a host that is otherwise no magnet a small one on the cell alone may be an artefact. atoms_near lists those within 3.6 Å of the guest, by their x, y and z from it in Å. band is at the one k-point, and gives each image's distance of the guest from its start in Å, and its energy in eV. Of the other bands, an unfinished one was usually stopped as too high, so its top is no saddle, and one to no well ends under 0.05 eV below its top. band's_warnings are the program's own codes. estimated_change_at_a_relaxed_volume_eV comes from the pressures and the bulk modulus, and isn't included in any value.", "lab_check": "This sort of host hasn't been checked. In metallic glasses, changes between guests in the main method's mean activation over the host's own atom missed those in measured activation energies of diffusion by 105% of their size.", "known_errors": "Sites differ, and one guest's barriers in one host scatter by a median 60% of their mean. A missed path leaves a barrier too high. Twice as many bowed paths from another seed moved 48 barriers by a mean of 0.000 eV (0.0% of their mean size). Going from the one k-point to the mesh moved 1309 barriers of voids and vacancies by a mean of 0.05 eV (5% of their mean size), and a 3×3×3 mesh then moved 16 voids' barriers by a mean of 0.02 eV (1% of their mean size). VASP's r²SCAN, on the same structures, differed from 23 barriers by a mean of 0.005 eV (0.5% of their mean size). The test of a top's order left 13 voids' barriers unchanged, 12 of them in metallic glasses. Three more, in trial cells of nitrides, gave no comparison, as the repeat found a lower start. No larger cell was tried.", "the_host": {"cells": "3 periodic cells with no surface, chosen from four or five for a low energy and no strong Bragg peak, though so small a cell can be partly ordered or demixed. Learned potentials quenched them from the melt (NEP89, under 1 GPa, at about 9 and 30 K/ps; PET-MAD-S 1.6 at about 200 K/ps), with springs to keep hot anions from pairing. The learned PET-MAD-S 1.6 annealed each briefly and kept whichever of 400 or more local disturbances, swaps of unlike atoms among them, lowered it, and r²SCAN relaxed it to about zero stress. Such a glass can still settle further, and a deposited film can be more porous, less pure or crystalline.", "atoms_in_a_cell": {"N": 28, "Ru": 50, "W": 30}, "in_r²SCAN_without_spin": {"density_g_cm3": 13.04, "one_cell's_rough_bulk_modulus_GPa": 260, "states_at_the_Fermi_level_per_eV_and_atom": 0.58, "mean_Bader_charges_e": {"N": -1.32, "Ru": -0.07, "W": 1.34}}}, "over_the_hops": {"on_Ru_sites": {"substitution_energy_eV": {"count": 2, "mean": {"r²SCAN": -1.4, "PBEsol": -1.33, "RPBE": -1.29}, "r²SCAN's_range": [-1.77, -1.03], "r²SCAN's_standard_error": 0.37, "methods'_agreement_beyond_0.05_eV": {"on_each_member's_sign": {"agree": 2, "disagree": 0}, "on_each_pair's_order": {"agree": 1, "disagree": 0}}}, "activation_over_the_host's_own_atom_eV": {"count": 2, "mean": {"r²SCAN": -0.67, "PBEsol": -0.59, "RPBE": -0.57}, "r²SCAN's_range": [-0.77, -0.56], "r²SCAN's_standard_error": 0.1, "methods'_agreement_beyond_0.05_eV": {"on_each_member's_sign": {"agree": 2, "disagree": 0}, "on_each_pair's_order": {"agree": 0, "disagree": 0, "too_close_to_tell": 1}}}}, "on_W_sites": {"substitution_energy_eV": {"count": 2, "mean": {"r²SCAN": -1.06, "PBEsol": -0.9, "RPBE": -0.95}, "r²SCAN's_range": [-1.15, -0.98], "r²SCAN's_standard_error": 0.09, "methods'_agreement_beyond_0.05_eV": {"on_each_member's_sign": {"agree": 2, "disagree": 0}, "on_each_pair's_order": {"agree": 1, "disagree": 0}}}, "activation_over_the_host's_own_atom_eV": {"count": 2, "mean": {"r²SCAN": -0.54, "PBEsol": -0.5, "RPBE": -0.51}, "r²SCAN's_range": [-0.65, -0.44], "r²SCAN's_standard_error": 0.11, "methods'_agreement_beyond_0.05_eV": {"on_each_member's_sign": {"agree": 2, "disagree": 0}, "on_each_pair's_order": {"agree": 1, "disagree": 0}}}}}, "hops": [{"hop": 1, "cell": 1, "between_sites_of": "W", "substitution_energy_eV": {"r²SCAN": -0.98, "PBEsol": -0.83, "RPBE": -0.87}, "activation_over_the_host's_own_atom_eV": {"r²SCAN": -0.44, "PBEsol": -0.4, "RPBE": -0.45}, "barrier_of_the_host's_own_atom_eV": {"r²SCAN": 1.16, "PBEsol": 1.02, "RPBE": 1.23}, "vacancy's_formation_energy_with_no_guest_eV": {"PBEsol": 1.94, "RPBE": 1.07}, "in_r²SCAN": {"with_no_vacancy": {"distance_from_the_site_Å": 0.1, "neighbours": {"N": {"count": 2, "shortest_Å": 1.9, "mean_Å": 1.91}, "Ru": {"count": 7, "shortest_Å": 2.59, "mean_Å": 2.79}, "W": {"count": 4, "shortest_Å": 2.78, "mean_Å": 3.15}}, "charge_e": 1.42, "volume_Å³": 9.3, "moment_μB": 0.0}, "at_the_start": {"neighbours": {"N": {"count": 2, "shortest_Å": 1.79, "mean_Å": 1.86}, "Ru": {"count": 7, "shortest_Å": 2.58, "mean_Å": 2.9}, "W": {"count": 3, "shortest_Å": 2.71, "mean_Å": 2.96}}, "charge_e": 1.38, "volume_Å³": 9.8, "moment_μB": 0.0, "atoms_near": "N 1.65 -0.69 -0.02; N 0.67 1.71 0.62; Ru 0.87 -2.32 -0.71; Ru -1.60 -2.10 0.00; W -1.15 2.02 1.39; Ru -2.70 0.22 -0.28; Ru -1.21 1.77 -1.86; W -0.81 -0.92 -2.59; Ru -1.96 -0.50 2.34; Ru -0.08 -2.08 2.37; Ru 2.48 -1.54 1.49; W 1.00 3.08 -0.76; N 0.79 -2.00 -2.63"}, "at_the_top": {"neighbours": {"N": {"count": 3, "shortest_Å": 1.76, "mean_Å": 2.06}, "Ru": {"count": 5, "mean_Å": 2.97}, "W": {"count": 3, "shortest_Å": 2.75, "mean_Å": 2.83}}, "charge_e": 1.47, "volume_Å³": 9.5, "moment_μB": 0.0, "atoms_near": "N 1.36 -1.05 0.38; N 0.37 1.43 1.11; N 1.37 1.07 -1.89; Ru -1.68 1.55 -1.44; Ru 0.48 -2.70 -0.18; W -1.24 -1.22 -2.12; Ru -2.79 -0.13 0.25; W 0.65 2.76 -0.39; W -1.48 1.63 1.84; N 0.34 -2.30 -2.12; Ru -1.97 -2.46 0.47; Ru 2.13 -1.87 1.94; N -0.48 0.06 -3.56"}, "moving_most_across_the_top": "the guest", "at_the_end": {"neighbours": {"N": {"count": 5, "shortest_Å": 1.78, "mean_Å": 2.1}, "Ru": {"count": 2, "shortest_Å": 2.75, "mean_Å": 2.89}, "W": {"count": 5, "shortest_Å": 2.62, "mean_Å": 3.15}}, "charge_e": 1.63, "volume_Å³": 9.2, "moment_μB": 0.3, "cell's_moment_μB": 0.4, "moment's_size_in_each_method_μB": {"r²SCAN": 0.3, "PBEsol": 0.0, "RPBE": 0.0}}, "jump_Å": 2.48, "neighbours_left_behind": 7, "other_atoms_that_moved_over_1_Å": [], "band": [[0.0, 0.0], [0.1, 0.21], [0.7, 0.77], [1.2, 0.44], [1.4, 0.37], [1.6, 0.43], [1.9, 0.52], [2.3, 0.42], [2.5, 0.27], [2.5, 0.25]], "moved_with_spin": true, "rise_in_the_cell's_pressure_from_start_to_top_GPa": -0.4, "estimated_change_at_a_relaxed_volume_eV": {"barrier": -0.01}}}, {"hop": 2, "cell": 1, "between_sites_of": "W", "substitution_energy_eV": {"r²SCAN": -1.15, "PBEsol": -0.97, "RPBE": -1.02}, "activation_over_the_host's_own_atom_eV": {"r²SCAN": -0.65, "PBEsol": -0.59, "RPBE": -0.57}, "barrier_of_the_host's_own_atom_eV": {"r²SCAN": 1.44, "RPBE": 1.39}, "in_r²SCAN": {"with_no_vacancy": {"distance_from_the_site_Å": 0.1, "neighbours": {"N": {"count": 3, "shortest_Å": 1.95, "mean_Å": 2.01}, "Ru": {"count": 8, "shortest_Å": 2.58, "mean_Å": 2.94}, "W": {"count": 4, "shortest_Å": 2.8, "mean_Å": 2.97}}, "charge_e": 1.47, "volume_Å³": 8.9, "moment_μB": 0.0}, "at_the_start": {"neighbours": {"N": {"count": 3, "shortest_Å": 1.8, "mean_Å": 1.87}, "Ru": {"count": 7, "shortest_Å": 2.65, "mean_Å": 2.98}, "W": {"count": 3, "shortest_Å": 2.97, "mean_Å": 3.11}}, "charge_e": 1.63, "volume_Å³": 8.8, "moment_μB": 0.0}, "at_the_top": {"neighbours": {"N": {"count": 3, "shortest_Å": 1.77, "mean_Å": 1.81}, "Ru": {"count": 6, "shortest_Å": 2.76, "mean_Å": 3.09}, "W": {"count": 3, "shortest_Å": 3.11, "mean_Å": 3.19}}, "charge_e": 1.68, "volume_Å³": 9.7, "moment_μB": 0.5, "cell's_moment_μB": 0.2, "moment's_size_in_each_method_μB": {"r²SCAN": 0.5, "PBEsol": 0.0, "RPBE": 0.0}, "atoms_near": "N 0.92 -1.49 0.24; N 0.96 1.53 -0.26; N -1.60 0.16 -0.92; Ru 1.83 1.38 1.54; Ru -0.40 2.62 0.87; Ru -2.67 -1.42 -0.09; W -2.60 1.70 -0.14; W 1.95 -1.63 1.84; N -1.34 -2.74 -0.88; Ru -0.06 -3.23 0.64; Ru -0.47 1.59 -2.85; W -1.76 -0.64 -2.73; Ru 0.10 -2.52 -2.24; N 2.36 0.07 -2.44"}, "moving_most_across_the_top": "the guest", "at_the_end": {"neighbours": {"N": {"count": 4, "shortest_Å": 1.82, "mean_Å": 1.92}, "Ru": {"count": 5, "shortest_Å": 2.7, "mean_Å": 3.0}, "W": {"count": 4, "shortest_Å": 3.13, "mean_Å": 3.32}}, "charge_e": 1.79, "volume_Å³": 8.1, "moment_μB": 0.0}, "jump_Å": 2.11, "neighbours_left_behind": 8, "other_atoms_that_moved_over_1_Å": [], "band": [[0.0, 0.0], [0.1, 0.06], [0.5, 0.46], [0.8, 0.66], [1.1, 0.52], [1.5, 0.06], [1.7, -0.4], [1.9, -0.59], [1.9, -0.61], [2.0, -0.6], [2.1, -0.6]], "moved_with_spin": false, "rise_in_the_cell's_pressure_from_start_to_top_GPa": 0.48, "estimated_change_at_a_relaxed_volume_eV": {"barrier": 0.01}}}, {"hop": 3, "cell": 2, "between_sites_of": "Ru", "substitution_energy_eV": {"r²SCAN": -1.03, "PBEsol": -0.94, "RPBE": -0.93}, "activation_over_the_host's_own_atom_eV": {"r²SCAN": -0.77, "PBEsol": -0.61, "RPBE": -0.68}, "barrier_of_the_host's_own_atom_eV": {"r²SCAN": 1.18, "PBEsol": 1.12, "RPBE": 1.26}, "vacancy's_formation_energy_with_no_guest_eV": {"r²SCAN": 0.17, "PBEsol": 0.48, "RPBE": 0.08}, "in_r²SCAN": {"with_no_vacancy": {"distance_from_the_site_Å": 0.1, "neighbours": {"N": {"count": 1, "shortest_Å": 1.92, "mean_Å": 1.92}, "Ru": {"count": 7, "shortest_Å": 2.47, "mean_Å": 2.67}, "W": {"count": 4, "shortest_Å": 2.76, "mean_Å": 3.0}}, "charge_e": 1.19, "volume_Å³": 9.3, "moment_μB": 0.0}, "at_the_start": {"neighbours": {"N": {"count": 1, "shortest_Å": 1.87, "mean_Å": 1.87}, "Ru": {"count": 7, "shortest_Å": 2.52, "mean_Å": 2.81}, "W": {"count": 4, "shortest_Å": 2.75, "mean_Å": 3.04}}, "charge_e": 1.23, "volume_Å³": 10.5, "moment_μB": 0.8, "cell's_moment_μB": 0.6, "moment's_size_in_each_method_μB": {"r²SCAN": 0.8, "PBEsol": 0.0, "RPBE": 0.0}}, "at_the_top": {"neighbours": {"N": {"count": 1, "shortest_Å": 1.87, "mean_Å": 1.87}, "Ru": {"count": 5, "shortest_Å": 2.47, "mean_Å": 2.72}, "W": {"count": 6, "shortest_Å": 3.16, "mean_Å": 3.38}}, "charge_e": 1.29, "volume_Å³": 11.2, "moment_μB": 1.5, "cell's_moment_μB": 1.5, "moment's_size_in_each_method_μB": {"r²SCAN": 1.5, "PBEsol": 0.2, "RPBE": 1.0}, "atoms_near": "N -1.85 0.05 0.22; Ru 2.10 -0.82 0.99; N -1.06 -0.56 -2.43; Ru 1.02 -2.38 -0.91; Ru 0.02 -2.25 1.61; Ru -1.85 2.12 0.03; Ru 2.45 0.95 -1.01; W -2.75 0.30 -1.54; W 2.01 1.74 1.80; W 0.47 3.10 -0.86; N 2.02 0.22 -2.77; W 0.61 -1.18 -3.26; W -2.34 -1.39 2.27; W 0.51 -0.77 3.47"}, "moving_most_across_the_top": "the guest", "at_the_end": {"neighbours": {"N": {"count": 2, "shortest_Å": 1.88, "mean_Å": 1.99}, "Ru": {"count": 6, "shortest_Å": 2.68, "mean_Å": 2.91}, "W": {"count": 3, "shortest_Å": 2.86, "mean_Å": 2.97}}, "charge_e": 1.34, "volume_Å³": 10.6, "moment_μB": 1.3, "cell's_moment_μB": 1.3, "moment's_size_in_each_method_μB": {"r²SCAN": 1.3, "PBEsol": 0.4, "RPBE": 0.9}}, "jump_Å": 1.71, "neighbours_left_behind": 6, "other_atoms_that_moved_over_1_Å": [], "band": [[0.0, 0.0], [0.3, 0.13], [0.7, 0.33], [1.1, 0.4], [1.4, 0.35], [1.7, 0.31], [1.7, 0.31]], "band's_warnings": ["neb_end_point"], "moved_with_spin": true, "rise_in_the_cell's_pressure_from_start_to_top_GPa": -0.29, "estimated_change_at_a_relaxed_volume_eV": {"barrier": -0.01}}}, {"hop": 4, "cell": 3, "between_sites_of": "Ru", "doubts": ["Some of these results are doubtful; see the notes after them."], "substitution_energy_eV": {"r²SCAN": -1.77, "PBEsol": -1.72, "RPBE": -1.66}, "activation_over_the_host's_own_atom_eV": {"r²SCAN": -0.56, "PBEsol": -0.57, "RPBE": -0.45}, "barrier_of_the_host's_own_atom_eV": {"r²SCAN": 0.61, "PBEsol": 0.64, "RPBE": 0.46}, "in_r²SCAN": {"with_no_vacancy": {"distance_from_the_site_Å": 0.2, "neighbours": {"N": {"count": 2, "shortest_Å": 1.94, "mean_Å": 2.09}, "Ru": {"count": 6, "shortest_Å": 2.5, "mean_Å": 2.75}, "W": {"count": 5, "shortest_Å": 2.74, "mean_Å": 3.02}}, "charge_e": 1.27, "volume_Å³": 9.2, "moment_μB": 0.0}, "at_the_start": {"neighbours": {"N": {"count": 2, "shortest_Å": 1.93, "mean_Å": 2.01}, "Ru": {"count": 4, "shortest_Å": 2.45, "mean_Å": 2.65}, "W": {"count": 5, "shortest_Å": 2.67, "mean_Å": 3.04}}, "charge_e": 1.28, "volume_Å³": 9.9, "moment_μB": 0.0, "cell's_moment_μB": 0.4}, "at_the_top": {"neighbours": {"N": {"count": 2, "shortest_Å": 1.93, "mean_Å": 2.0}, "Ru": {"count": 4, "shortest_Å": 2.44, "mean_Å": 2.67}, "W": {"count": 5, "shortest_Å": 2.67, "mean_Å": 3.05}}, "charge_e": 1.31, "volume_Å³": 9.8, "moment_μB": 0.0, "cell's_moment_μB": 0.2}, "moving_most_across_the_top": "N, 2.8 Å from the guest", "at_the_end": {"neighbours": {"N": {"count": 1, "shortest_Å": 2.0, "mean_Å": 2.0}, "Ru": {"count": 6, "shortest_Å": 2.51, "mean_Å": 2.68}, "W": {"count": 5, "shortest_Å": 2.8, "mean_Å": 2.96}}, "charge_e": 1.19, "volume_Å³": 10.0, "moment_μB": 0.0}, "jump_Å": 2.31, "neighbours_left_behind": 7, "other_atoms_that_moved_over_1_Å": ["N 1.1", "N 1.1"], "band": [[0.0, 0.0], [0.0, 0.26], [0.1, -0.23], [0.2, -0.57], [0.7, 0.17], [1.8, -0.41], [2.3, -1.06]], "moved_with_spin": true, "rise_in_the_cell's_pressure_from_start_to_top_GPa": 0.07, "estimated_change_at_a_relaxed_volume_eV": {"barrier": 0.0}}, "notes_on_the_results": {"doubts": ["The motion across the top is chiefly that of other atoms, so the barrier of the hopping atom's own step may differ.", "At the end, a host atom lies over 1 Å from its place in the hop of the host's own atom."]}}], "run_times": ["r²SCAN relaxations and elastic bands in our DFT code, for a hop into a vacancy, 3 runs (107 atoms): 35 to 79 s each on one H200.", "searches for lower electronic states, and single points in r²SCAN, PBEsol and RPBE, in our DFT code, 6 runs (107 to 108 atoms): 39 to 167 s each on one H200.", "a search for paths on the learned potential PET-MAD-S 1.6, 4 runs (107 atoms): 567 to 682 s each on 4 vCPUs (AMD EPYC).", "r²SCAN relaxations and elastic bands in our DFT code, for a hop into a vacancy, 5 runs (107 atoms): 40 to 130 s each on one H100.", "searches for lower electronic states, and single points in r²SCAN, PBEsol and RPBE, in our DFT code, 9 runs (107 to 108 atoms): 36 to 144 s each on one H100.", "r²SCAN relaxations in our DFT code, of a guest on the host's site, 4 runs (108 atoms): 295 to 673 s each on 8 vCPUs (AMD EPYC 9755).", "r²SCAN relaxation of an element's crystal in our DFT code, 3 runs (1 to 2 atoms): 9 to 12 s each on 8 vCPUs (AMD EPYC).", "PBEsol relaxation of an element's crystal in our DFT code, 3 runs (1 to 2 atoms): 7 to 9 s each on 8 vCPUs (AMD EPYC).", "RPBE relaxation of an element's crystal in our DFT code, 3 runs (1 to 2 atoms): 8 s each on 8 vCPUs (AMD EPYC)."]}